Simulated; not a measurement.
{"formula": "K3Ca2UO6", "space_group": "C2/m", "property": "magnetic ordering temperature, exchange couplings and magnons", "method": {"name": "r²SCAN+U (U = 1 eV on uranium) fit to collinear orders' energies, with a classical Monte Carlo", "program": "The DFT code and UppASD 6.0.2", "known_error": "Our tests had too few crystals with such spins to give its error."}, "notes": ["These values belong to the calculated collinear order, which may well not be the real one, and another order would have others.", "The couplings are from the energies of collinear orders, with the relaxed crystal held. 10 runs were made, in cells of up to 24 atoms. The k-meshes have 24 to 32 points.", "The Curie–Weiss temperature is much rougher than an ordering temperature, and can have the wrong sign where couplings compete.", "With the same couplings, quantum spins S would have mean-field and Curie–Weiss temperatures (S + 1)/S times as large as these classical ones.", "With a U the couplings and magnons may still be too strong. Classical spins order too low, which can hide that in the temperature.", "The remaining notes are on the crystal's structure and ground state.", "The ground state's moments on uranium are the spins alone, without the orbital moments that spin–orbit coupling brings. The real moments on uranium, and their order, may be quite different, or they may vanish.", "In our tests on UO₂, CeO₂ and CeF₃, the gap in r²SCAN+U was about 1 to 3 eV too narrow (against the measured gaps in Chen and Kaltsoyannis, J. Phys. Chem. C 126, 11426, 2022; Lukens et al., Chemical Science, 2023; and Itoh et al., Journal of Luminescence, 2009).", "With spin–orbit coupling a gap in r²SCAN+U is usually too narrow, so it needn't be nearer the real one than the gap without.", "r²SCAN+U can choose the wrong magnetic order, or give one to a crystal that really has none."], "caution": "Some of these results are doubtful; see the notes after them.", "structure": {"cell": {"a": 6.022, "b": 10.425, "c": 6.484, "beta": 108.01}, "sites": [["K", "2a", 0, 0, 0], ["K", "4g", 0, 0.3275, 0], ["Ca", "4h", 0, 0.1664, 0.5], ["U", "2d", 0, 0.5, 0.5], ["O", "4i", 0.2578, 0, 0.6895], ["O", "8j", 0.2163, 0.3468, 0.689]], "relaxed_in": "r²SCAN+U (U = 1 eV on uranium)", "starting_structure": "a calculated one from the Alexandria database"}, "values": {"curie_temperature_K": null}, "ground_state": {"method": "r²SCAN+U", "program": "dft", "energy_above_hull_meV_per_atom": 0, "magnetic_order": "ferromagnetic", "kind_of_order_is_decided_in_this_method": false}, "notes_on_the_results": {"notes": ["Because of the f moments of U, none of the figures below is given as a value.", "They are fitted to E = −Σ J e·e over pairs of unit vectors, so a positive J favours parallel spins. There are 5 couplings, out to 8.1 Å, which take in those of longer bonds. They have as many terms as there are energies, so nothing tests the fit. The spins are U 1.0 μB, by the orders' net moments. Spin–orbit coupling is left out, and the functional describes the f moments of U badly, so what follows may be far from the truth.", "The chief couplings in meV, each with the first atom's number of such neighbours: U–U +0.07 (6 at 6.02 Å), 0.00 (2 at 6.48 Å), −0.01 (2 at 7.36 Å), 0.00 (4 at 8.14 Å).", "All of one atom's couplings add up to: U +0.44 meV.", "Cooled in UppASD, the model ends in another collinear order, 0.01 meV per spin below this order. That gain is 3.1% of the cooled state's energy. In that state the U–U pairs at 6.48 Å that are parallel in this order have a mean cosine of −1.00, and the U–U pairs at 7.36 Å that are parallel in this order have a mean cosine of −1.00.", "In a classical Monte Carlo (UppASD) the cooled state orders at 1.0 K, against 1.7 K in mean field. That state isn't the collinear order that was calculated. The Curie–Weiss temperature is +1.7 K for these classical spins.", "The remaining notes are on the crystal's structure and ground state.", "The magnetic order is undecided, since the lowest states are too close to rank with confidence."]}, "run_times": {"this_property": ["r²SCAN+U single point, 8 runs (24 atoms, spin-polarised): from 20 s to 1.8 min (both of those: 32 k-points) on 16 vCPUs (Intel Xeon), summing to 5.3 min.", "r²SCAN+U single point, 2 runs (24 atoms, 24 k-points, spin-polarised): 58 to 63 s each on 4 vCPUs (Intel Xeon).", "UppASD, classical Heisenberg Monte Carlo temperature scan with the model's ground state (1 spin and 7 couplings per cell, supercells of some thousands of spins): 34 s on 16 vCPUs (AMD EPYC).", "Together these used 1.7 vCPU-hours."]}}